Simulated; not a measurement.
{"guest": "B", "face": "Al₃Ta(110)", "about": "B in place of Ta, from the face inwards. That bears on whether it gathers at the face of a growing film of Al3Ta, or is buried in it. The face was cut from the crystal with a = 3.85, c = 8.55 Å, with Al outermost.", "method": "Plane-wave PAW DFT in VASP 6.6.1, with its usual datasets at 450 eV. rev-vdW-DF2 made the structures, from the proposals of the learned potential PET-MAD. RPBE, BEEF-vdW and r²SCAN+rVV10 are single points on those, with all lengths scaled to each one's own lattice. The face is an ideal one, in a small cell with no other defect, and energies are electronic unless they say otherwise. The slab is Al42Ta12, 10.8 Å thick with its lowest 18 atoms held, in a cell of 0.70 nm² by 24.4 Å. Its k-mesh is 3×3 for structures and 4×4 shifted for energies, which are extrapolated from a Gaussian smearing of 0.2 eV, and have a dipole correction. The slab's runs have no spin, and each state was tested for a magnet from one start in rev-vdW-DF2. Against rev-vdW-DF2's, lengths are +0.9% in RPBE, +0.2% in BEEF-vdW, -0.5% in r²SCAN+rVV10. The guest is counted from BH3 less 3/2 H2, in the gas, and the atom that it replaces from solid Ta, which needn't be in equilibrium with this compound.", "search": "One Ta atom was replaced in each of 2 of its planes. At each site, PET-MAD relaxed 32 starts up to 1.5 Å off the site, and DFT the lowest one or two that stayed within 2.4 Å of it and left the other atoms on theirs. Any structure in which whole planes of the film had slid was set aside, even if lower, since these values are for the unfaulted film. The guest may be lower between the atoms, on top of the face, or where a neighbour has filled the site, none of which is sought here, and nor is any barrier.", "known_errors": ["Our check against measurements, mostly quoted ones, had only lone atoms in pure metals, with no halogen and only two on a lattice site. It added the interstitials' zero-point energies. For the deepest H's energy against the enthalpy of solution in the bulk, in 14 cases (H), rev-vdW-DF2 was off by a mean 0.11 eV (24% of their mean size), and by 21% in the changes between them, which met our mark. The first figure is 42% in RPBE, 52% in BEEF-vdW and 23% in r²SCAN+rVV10. For the face's state against the deepest, beside the enthalpy of segregation, in 15 cases (C, S, Si and H), rev-vdW-DF2 was off by a mean 0.29 eV (23% of their mean size), and by 56% in the changes between them, which missed our mark. The first figure is 25% in RPBE, 25% in BEEF-vdW and 30% in r²SCAN+rVV10. Those on a lattice site were off by 0.70 eV (50%) and 0.75 eV (79%), against measurements that we had marked beforehand as weak.", "In random samples, the differences between a case's states and tops moved by a mean 0.01 eV (1% of their mean size) and at most 0.10 eV, in 174 cases, with two more k-points each way in rev-vdW-DF2. Lone atoms' formation energies then moved by a mean 0.01 eV (1% of their mean size) and at most 0.14 eV, in 171 cases. The Bader charges' grid wasn't tested.", "Our DFT code, a second code with its own datasets, differed on the energies between states and tops by a mean 0.02 eV (1% of their mean size) and at most 0.14 eV, in 122 cases, and in r²SCAN+rVV10 by a mean 0.02 eV (1% of their mean size) and at most 0.15 eV, in 122 cases. It didn't repeat the formation energies.", "On lattice sites, a larger slab moved those differences in rev-vdW-DF2 by a mean 0.11 eV (13% of their mean size) and at most 0.53 eV, in 18 cases, and the formation energies by a mean 0.09 eV (5% of their mean size) and at most 0.59 eV, in 20 cases.", "Between the atoms, a larger slab moved those differences in rev-vdW-DF2 by a mean 0.08 eV (4% of their mean size) and at most 0.37 eV, in 9 cases, and the formation energies by a mean 0.05 eV (4% of their mean size) and at most 0.20 eV, in 9 cases.", "With three times the starts, on the same potential, 1 of 119 states and 1 of 15 tops were new or over 0.05 eV lower."], "sites": [{"site_under_the_outermost_atoms_Å": 1.3, "the_guest_lies": "beside or over the vacancy, rather than in it", "formation_energy_eV": {"rev-vdW-DF2": 1.92, "RPBE": 2.33, "BEEF-vdW": 2.32, "r²SCAN+rVV10": 2.57, "range": "0.65 eV, 28% of their mean size", "signs": "agree"}, "energy_over_that_at_4.0_Å_eV": {"rev-vdW-DF2": -0.1, "RPBE": 0.03, "BEEF-vdW": -0.07, "r²SCAN+rVV10": -0.03, "range": "0.13 eV, of values near zero", "signs": "too near zero to tell"}, "in_rev-vdW-DF2": {"move_off_the_site_Å": 1.6, "height_over_the_clean_face's_outermost_atoms_Å": -2.23, "nearest_neighbours_Å": {"Al": [2.12, 2.14, 2.19, 2.2], "Ta": [2.26]}, "bader_charge_e": -2.44, "largest_move_of_a_film_atom_Å": 0.36, "it_and_its_neighbours_Å": "B 0.00 0.00 -2.23; Al 0.00 1.47 -0.70; Al 0.00 -1.39 -3.85; Al 2.17 0.08 -2.57; Al -2.17 0.08 -2.56; Ta 0.00 1.40 -3.99"}}, {"site_under_the_outermost_atoms_Å": 4.0, "the_guest_lies": "beside or over the vacancy, rather than in it", "formation_energy_eV": {"rev-vdW-DF2": 2.02, "RPBE": 2.3, "BEEF-vdW": 2.39, "r²SCAN+rVV10": 2.6, "range": "0.58 eV, 25% of their mean size", "signs": "agree"}, "in_rev-vdW-DF2": {"move_off_the_site_Å": 1.56, "height_over_the_clean_face's_outermost_atoms_Å": -2.73, "nearest_neighbours_Å": {"Al": [2.16, 2.22, 2.22, 2.23], "Ta": [2.29]}, "bader_charge_e": -2.32, "largest_move_of_a_film_atom_Å": 0.32, "it_and_its_neighbours_Å": "B 0.00 0.00 -2.73; Al 0.00 1.74 -4.01; Al -2.18 0.43 -2.59; Al 2.18 0.43 -2.59; Al 0.00 -0.99 -0.74; Ta 0.00 1.70 -1.20"}}], "run_times": ["rev-vdW-DF2 single points on a crystal at several volumes in VASP, 2 runs (1 to 4 atoms): 398 to 444 s each on 16 vCPUs (AMD EPYC).", "RPBE single points on a crystal at several volumes in VASP, 2 runs (1 to 4 atoms): 25 to 73 s each on 16 vCPUs (AMD EPYC).", "BEEF-vdW single points on a crystal at several volumes in VASP, 2 runs (1 to 4 atoms): 386 to 571 s each on 16 vCPUs (AMD EPYC).", "r²SCAN+rVV10 single points on a crystal at several volumes in VASP, 2 runs (1 to 4 atoms): 97 to 232 s each on 16 vCPUs (AMD EPYC).", "a search with the learned potential PET-MAD, 3 runs (54 atoms): 43 to 83 s each on 16 vCPUs (AMD EPYC, Intel Xeon).", "rev-vdW-DF2 relaxation of a slab in VASP, with the learned potential PET-MAD choosing the steps, 7 runs (54 atoms): 358 to 862 s each on 16 vCPUs (AMD EPYC, Intel Xeon).", "rev-vdW-DF2 single point on a slab in VASP, with Bader's charges by critic2, 3 runs (54 atoms): 263 to 369 s each on 16 vCPUs (AMD EPYC).", "RPBE, BEEF-vdW and r²SCAN+rVV10 single points on a slab in VASP, 3 runs (54 atoms): 1,017 to 1,434 s each on 16 vCPUs (AMD EPYC, Intel Xeon).", "rev-vdW-DF2 test for spin in VASP, 3 runs (54 atoms): 604 to 876 s each on 16 vCPUs (AMD EPYC).", "rev-vdW-DF2 relaxation of a molecule, and its single points in four functionals, in VASP, 2 runs (2 to 4 atoms): 132 to 462 s each on 16 vCPUs (AMD EPYC)."]}